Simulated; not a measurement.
{"formula": "Y8C4O3", "space_group": "C2/m", "property": "relaxed structure and formation energy", "method": {"name": "r²SCAN", "program": "dft", "known_error": "On compounds other than oxides and halides in our tests, it missed measured formation enthalpies by 0.06 eV per atom and volumes by 1.6% on average. Its competing phases and elements may have used any of our builds. Put on one zero, their energies agreed within 0.13 meV per atom in nine of ten, but about one magnetic run in fifty ended in another state."}, "notes": ["A learned potential took the relaxation's first steps, and DFT finished it. No distortion of lower symmetry was looked for, except any that an order of spins or orbitals brings, so the crystal may be unstable against one.", "The hull is built from a list of measured and predicted phases of these elements, in the same method. Most of those were relaxed by a learned potential and then loosely by DFT, which in a few left the potential's cell as it was.", "In our tests the cohesive energies of 22 transition metals missed by 0.4 eV per atom on average, and a compound carries its elements' errors in proportion.", "The states at the Fermi level are averaged over about 0.1 eV.", "A label such as Y1 counts that element's sites, in the structure's order.", "The formation energy is relative to hcp Y (ferromagnetic in r²SCAN, unlike the real metal; the moments lower that metal by about 40 meV per Y atom), graphite and O₂ molecules.", "Our list of phases has no other structure of this formula, so none was compared."], "structure": {"cell": {"a": 9.952, "b": 10.016, "c": 7.029, "beta": 134.77}, "sites": [["Y", "4g", 0, 0.2432, 0], ["Y", "4h", 0, 0.2536, 0.5], ["Y", "4i", 0.2462, 0, 0.4821], ["Y", "4i", 0.2459, 0, 0.9993], ["C", "2a", 0, 0, 0], ["C", "2d", 0, 0.5, 0.5], ["C", "4e", 0.25, 0.25, 0], ["O", "2c", 0, 0, 0.5], ["O", "4f", 0.25, 0.25, 0.5]], "relaxed_in": "r²SCAN", "before_relaxation": {"source": "a calculated one from the Alexandria database", "space_group": "C2/m", "cell": {"a": 9.985, "b": 10.048, "c": 7.053, "beta": 134.76}, "sites": [["Y", "4g", 0, 0.2432, 0], ["Y", "4h", 0, 0.2537, 0.5], ["Y", "4i", 0.2458, 0, 0.4816], ["Y", "4i", 0.246, 0, 0.9998], ["C", "2a", 0, 0, 0], ["C", "2d", 0, 0.5, 0.5], ["C", "4e", 0.25, 0.25, 0], ["O", "2c", 0, 0, 0.5], ["O", "4f", 0.25, 0.25, 0.5]]}}, "values": {"formation_energy_eV_per_atom": -1.611, "energy_above_hull_meV_per_atom": 37, "cohesive_energy_eV_per_atom": 6.41, "band_gap_eV": 0.0, "states_at_fermi_level_per_eV_per_atom": 0.22, "unenhanced_sommerfeld_coefficient_mJ_per_K2_per_mol_of_atoms": 0.53, "density_g_per_cm3": 5.39, "volume_Å3_per_atom": 16.58, "magnetic_order": "none", "dimensions_of_bonding": 3, "is_polar": false, "nearest_neighbours_Å": {"Y–C": 2.41, "Y–O": 2.49}, "neighbours": {"Y1": "3 C (1 at 2.44 and 2 at 2.49 Å), 2 O at 2.50 Å and 12 Y at 3.42 to 3.65 Å", "Y2": "3 C (1 at 2.47 and 2 at 2.50 Å) and 3 O (2 at 2.49 and 1 at 2.54 Å) [YC₃O₃ octahedron]", "Y3": "2 C at 2.41 and 2.44 Å, 3 O (2 at 2.51 and 1 at 2.54 Å) and 12 Y at 3.39 to 3.65 Å", "Y4": "4 C (1 at 2.45 and 3 at 2.50 Å), 1 O at 2.49 Å and 12 Y at 3.39 to 3.64 Å", "C1": "6 Y (2 at 2.41, 2 at 2.44 and 2 at 2.45 Å)", "C2": "6 Y (2 at 2.44, 2 at 2.47 and 2 at 2.50 Å)", "C3": "6 Y (2 at 2.49 and 4 at 2.50 Å)", "O1": "6 Y (2 at 2.49 and 4 at 2.54 Å)", "O2": "6 Y (2 at 2.49, 2 at 2.50 and 2 at 2.51 Å)"}, "lowest_mixture_of_other_formulas": [{"formula": "Y2CO", "space_group": "C2/c", "share_of_atoms": 0.8, "formation_energy_eV_per_atom": -1.955, "structure_is_from": "Alexandria"}, {"formula": "Y2C", "space_group": "R-3m", "share_of_atoms": 0.2, "formation_energy_eV_per_atom": -0.418, "structure_is_from": "the Materials Project"}], "energy_above_that_mixture_meV_per_atom": 37}, "notes_on_the_results": {"notes": ["Through its 2 to 4 C and 1 to 3 O, each Y shares edges with 8 to 12 Y, and corners with 6 to 9 Y (Y–C/O–Y 92 to 180°).", "The relaxed crystal is itself among the listed phases, one from Alexandria.", "No lower state came from starting with parallel spins.", "It has no gap, as the valence and conduction bands overlap, by at least 0.28 eV."]}, "run_times": {"relaxation_and_ground_state": ["The learned potential PET-MAD, first guess at the structure, which DFT may not use (15 atoms): 14 s on 4 vCPUs (AMD EPYC).", "r²SCAN single point, 2 runs (15 atoms): 13 s (5×5×5 k-mesh, light settings) and 18 s (48 k-points, spin-polarised) on 4 vCPUs (AMD EPYC).", "r²SCAN single point, 3 runs (15 atoms): from 9 s (5×5×5 k-mesh, spin-polarised, light settings) to 12 s (7×7×7 k-mesh) on 16 vCPUs (AMD EPYC), summing to 30 s.", "r²SCAN relaxation (15 atoms, 168 k-points, 5 steps): 13 s on 16 vCPUs (AMD EPYC).", "r²SCAN single point with band energies, 3 runs (15 atoms, 192 k-points): from 8 s (bands at 10 k-points) to 21 s (bands at 282 k-points) on 16 vCPUs (AMD EPYC), summing to 38 s.", "Together these used 25 vCPU-minutes."]}}